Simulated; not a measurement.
{"formula": "Mg2NbMoO6", "space_group": "R3", "property": "orbital make-up of the electronic states", "method": {"name": "r²SCAN+U (U = 2.7 eV on Mo), with Löwdin's projections of the states", "program": "our DFT code", "known_error": "In our tests on eleven compounds of Cr to Ni, VASP's U, which acts on other orbitals than our DFT code's, gave the d states 1 to 9 points more of the valence edge, in one made the lowest empty state another band's, and moved the d states' centre up by up to 0.4 eV and the anion's p down by up to 0.6 in the five where those were compared, while another choice of orbitals often changes a share by 10 to 60% of itself."}, "notes": ["Our DFT code projects the states on free atoms' orbitals, made orthogonal by Löwdin's method, and our own script averages over energy, so counts and shares are approximate.", "A shell's centre is the mean energy of the middle 80% of its filled states, over all its element's atoms, and its marks are the means around their 10% and 90% points. Its count includes its share of the bonds, so a formally empty shell has one too.", "What a shell has below the lowest energy that is counted, as in the 2s bands of N, O and F, is left out, so its count can be short.", "Energies are from the valence-band top, and states are counted down to −12 eV. A shell may have gaps between its marks, so its centre is a mean and needn't be a level. Weight in a distant band can pull a mark far out, and the centre too.", "The U lowers the filled states of the shell that it acts on and raises the empty ones, so these figures depend on its size.", "The shares of the highest filled and the lowest empty state are means over any states that are degenerate with them. Those within 0.3 eV can differ, since a flatter band nearby can outweigh that state.", "The rest of the states lies in shells that aren't named, such as most elements' outer s, or in no orbital, as between the atoms. Most metals' empty p shells aren't projected on, so their neighbours' counts and shares take in part of that weight.", "The remaining notes are on the crystal's structure and ground state.", "In r²SCAN+U, our DFT code puts Mo₂O₃, of which our lists have no measured sample, 0.2 eV per Mo below a mixture of Mo and MoO₂, with the metal at its fitted energy. VASP, whose U acts on other orbitals, puts it 0.1 eV above. So the energy of a reaction in which trivalent Mo changes its valence is unsure by a few tenths of an eV per Mo, which can bear on the energy above the hull.", "The gap in r²SCAN+U may be too narrow, but a U on Mo or W can also open a gap in a crystal that is really a metal.", "r²SCAN+U can choose the wrong magnetic order, or give one to a crystal that really has none."], "values": {"filled_shells": {"Nb 4d": {"electrons_per_atom": 2.5, "centre_eV": -5.17, "lower_mark_eV": -6.2, "upper_mark_eV": -2.7}, "Mo 4d": {"electrons_per_atom": 4.1, "centre_eV": -2.58, "lower_mark_eV": -6.0, "upper_mark_eV": -0.1}, "O 2p": {"electrons_per_atom": 5.1, "centre_eV": -3.64, "lower_mark_eV": -5.8, "upper_mark_eV": -2.0}}, "shares_within_0.3_eV_of_the_valence_band_top_percent": {"Mo 4d": 57, "O 2p": 36, "Nb 4d": 4, "the rest": 3}, "shares_within_0.3_eV_of_the_conduction_band_bottom_percent": {"Nb 4d": 65, "O 2p": 16, "Mo 4d": 11, "the rest": 7}, "shares_of_the_highest_filled_state_percent": {"Mo 4d": 54, "O 2p": 42, "Nb 4d": 2, "the rest": 3}, "shares_of_the_lowest_empty_state_percent": {"Nb 4d": 64, "O 2p": 15, "Mo 4d": 14, "the rest": 7}}, "structure": {"cell": {"a": 5.221, "c": 14.099}, "sites": [["Mg", "3a", 0, 0, 0], ["Mg", "3a", 0, 0, 0.4951], ["Nb", "3a", 0, 0, 0.2046], ["Mo", "3a", 0, 0, 0.7033], ["O", "9b", 0.0283, 0.3408, 0.2715], ["O", "9b", 0.0401, 0.6699, 0.7758]], "relaxed_in": "r²SCAN+U (U = 2.7 eV on Mo)", "starting_structure": "a calculated one from the Alexandria database"}, "ground_state": {"method": "r²SCAN+U", "program": "our DFT code", "energy_above_hull_meV_per_atom": 30, "magnetic_order": "antiferromagnetic"}, "run_times": {"this_property": ["Our DFT code, r²SCAN+U single point with density of states (20 atoms, 6×6×6 k-mesh, 13×13×13 k-mesh for the density of states, spin-polarised): 95 s on 16 vCPUs (AMD EPYC)."]}}